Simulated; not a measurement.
{"property": "adsorption energy", "adsorbate": "aniline", "adsorbate_name": "aniline", "adsorbate_formula": "C6H7N", "surface": "a free sheet of graphene", "series": ["Adsorption of aniline on layered materials, changing the material"], "definition": "The energy of the slab with one adsorbate, less those of the relaxed clean slab and the free adsorbate, so that a negative one means binding. It has no zero-point, thermal or spin–orbit term.", "method": "Plane-wave PAW DFT, with a dipole correction and Gaussian smearing of 0.2 eV, extrapolated to none. r²SCAN+rVV10 relaxed the slabs at a cutoff of 570 eV with a shifted 3×3 mesh. rev-vdW-DF2 and RPBE-D3 are self-consistent single points on those structures, at 510 eV. D3 is the dftd3 library's, with zero damping for RPBE. The free adsorbate is in a box, at Γ with 0.01 eV of smearing, relaxed from a conformer that the learned potential OrbMol chose. The DFT code's cutoffs are the middle of a smooth edge, and its single points have its search for lower electronic states. The slab's runs have no spin.", "slab": "The sheet has the bulk crystal's lattice, and one atom is held so that it can't drift. Its cell has 50 C, and one adsorbate on one side, which is 0.77 per nm².", "search": "The learned potential PET-MAD with D3 and another learned potential proposed poses from 240 starts and 58 further moves. DFT took a few steps in 10 trials, and went on to relax 4. The search was for the whole molecule, and didn't look for its reactions, whose products may lie much lower. Starts were put in contact, so a barrier may lie between the gas and a structure here.", "known_errors": "Against 9 measured energies of hydrocarbons, N₂ and CO on graphite or graphene, r²SCAN+rVV10 passed our check. It missed them by 0.01 eV on average (3% of their mean), and changes between like cases by 0.02 eV (7%). The other methods' errors in the energies were 6% in rev-vdW-DF2 and 6% in RPBE-D3. In 76 adsorptions of molecules on silicon and, less often, its oxide and nitride, mostly weak ones, the mean differences from our values corrected to CCSD(T) were 8% (0.05 eV) for r²SCAN+rVV10, 10% for rev-vdW-DF2, 12% for ωB97M-V, 15% for RPBE-D3 and 17% for HSE06-D3. In 70 random cases, two searches that were at least as thorough as this one differed by over 0.05 eV in five (by up to 1.2 eV, or about 50%), and in a sixth only one of them found a minimum with the molecule whole. So a lower structure is missed in a few per cent or more. In 25 cases, 1.3 to 2 times the area moved the energy by 0.02 eV on average (1%), and 0.19 at most. In 27 cases on nine crystalline faces, a slab half as thick again moved it by 0.01 eV on average (1%) and 0.08 at most, but on rutile TiO₂(110) the thickness moved it by up to 0.3 eV (12%).", "adsorption_energy_eV": {"r²SCAN+rVV10": -0.55, "rev-vdW-DF2": -0.52, "RPBE-D3": -0.51}, "agreement": "The 3 functionals agree on the sign. They span 0.04 eV, or 7% of r²SCAN+rVV10's value.", "log10_of_the_desorption_rate_per_s": {"about": "Only an estimate, which takes the binding energy for the barrier. Its prefactor of 1e16 per second is assumed, and could be off by two or three powers of ten. Each 0.1 eV of error in the energy is about another, and r²SCAN+rVV10 mostly binds too strongly, so the true rate is probably higher, and may lie outside the range. A reaction may come first.", "150 °C": {"r²SCAN+rVV10": 9, "range_over_the_functionals": [9, 10]}, "300 °C": {"r²SCAN+rVV10": 11, "range_over_the_functionals": [11, 12]}}, "in_r²SCAN+rVV10": {"geometry": {"about": "A bond here is a distance within 0.4 Å of the sum of two covalent radii, or 0.3 Å with H.", "binding": "No atom of it is within bonding distance of the surface, and it has no ordinary hydrogen bond.", "pair_that_comes_nearest_to_a_bond_ang": {"adsorbate C to surface C": 3.3}, "height_of_its_lowest_C_over_the_outermost_C_ang": 3.26, "largest_move_in_the_slab_but_for_H_ang": {"C": 0.03}, "shortest_distance_to_its_periodic_images_ang": 6.95}, "parts_of_the_energy_eV": {"straining_the_slab": 0.0, "straining_the_adsorbate": 0.0, "joining_the_two_in_those_shapes": -0.55}, "rVV10's_term_within_the_whole_eV": -0.35, "bader_charges_e": {"net_on_the_adsorbate's_atoms": 0.02}, "dipole_of_the_free_adsorbate_debye": 1.7, "work_function_clean_and_covered_eV": [4.27, 4.53], "structure": {"about": "In Å, from the slab's nearest atom, with z along the outward normal.", "cell_ang": [[12.274, 0.0, 0.0], [-6.137, 10.629, 0.0], [0.0, 0.0, 21.0]], "adsorbate": ["N -0.06 -1.41 3.27", "C -1.27 -2.09 3.27", "C -1.29 -3.49 3.29", "C -2.50 -4.17 3.33", "C -3.71 -3.48 3.34", "C -3.68 -2.09 3.32", "C -2.48 -1.40 3.29", "H -0.10 -0.47 2.91", "H 0.73 -1.92 2.91", "H -0.35 -4.04 3.28", "H -2.49 -5.26 3.34", "H -4.65 -4.02 3.36", "H -4.62 -1.53 3.33", "H -2.48 -0.31 3.27"], "nearest_atoms_of_the_slab": ["C 0.00 0.00 0.00", "C 1.23 -2.13 0.00", "C -1.23 -0.71 -0.01", "C 0.00 -2.83 -0.02", "C 1.23 -0.71 0.00", "C -2.46 0.00 -0.01", "C -1.23 -2.13 -0.03", "C 0.00 -4.25 -0.01", "C -3.68 -2.13 -0.03", "C -2.46 -4.25 -0.03", "C -4.91 -4.25 -0.01", "C 0.00 1.42 0.01", "C 2.46 -2.83 0.01", "C -3.68 -0.71 -0.01", "C -1.23 -4.96 -0.02", "C -3.68 -4.96 -0.01", "C -2.46 -2.83 -0.03", "C -4.91 -2.83 -0.01", "C -4.91 0.00 0.01", "C -2.46 1.42 0.01", "C -6.14 -2.13 0.00", "C -3.68 -6.38 0.00", "C -1.23 -6.38 0.00", "C -6.14 -0.71 0.01", "C 1.23 -4.96 0.00", "C -6.14 -4.96 0.01", "C -2.46 -7.09 0.01", "C 2.46 0.00 0.02"]}}, "orbital_levels_from_the_vacuum_eV": {"about": "An empty level within 1.2 eV of the vacuum is left out.", "r²SCAN+rVV10": {"free_adsorbate": {"highest_filled": -5.13}}}, "runs_below": "They are those on the slab with its adsorbate, and any that ran out of memory. The references' had like inputs, and are left out with their warnings. The first steps were stopped after six on purpose, which the DFT code can call a failure.", "run_times": ["relaxations with a learned potential, and not DFT (64 atoms): 25 s on one shared H100.", "search for poses with the learned potential PET-MAD-S 1.6.0 and D3 (64 atoms): 997 s on 16 vCPUs (AMD EPYC).", "r²SCAN+rVV10 first steps from several poses in the DFT code, 3 runs (64 atoms): 262 to 548 s each on 8 vCPUs (AMD EPYC).", "r²SCAN+rVV10 relaxation, 4 runs (64 atoms): 39 to 457 s each on 8 vCPUs (AMD EPYC).", "r²SCAN+rVV10 single point, 2 runs (64 atoms): 40 to 92 s each on 8 vCPUs (AMD EPYC).", "rev-vdW-DF2 and RPBE single points (64 atoms): 43 s on 8 vCPUs (AMD EPYC)."]}